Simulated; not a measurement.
{"formula": "Ag3Zn2F7", "space_group": "I4/mmm", "property": "band gap", "method": {"name": "HSE06, without phonons or spin–orbit coupling, but for the values that name the coupling", "program": "dft", "known_error": "In our tests on 80 compounds of Cu or Ag, HSE06 missed the measured gap by 0.35 eV on average, and was usually too narrow."}, "notes": ["Coordinates of k are in the reciprocal axes of the conventional cell."], "structure": {"cell": {"a": 3.99, "c": 19.925}, "sites": [["Ag", "2a", 0, 0, 0], ["Ag", "4e", 0, 0, 0.1856], ["Zn", "4e", 0, 0, 0.3991], ["F", "2b", 0, 0, 0.5], ["F", "4e", 0, 0, 0.2995], ["F", "8g", 0, 0.5, 0.0972]], "relaxed_in": "r²SCAN", "starting_structure": "a calculated one from the Alexandria database"}, "values": {"band_gap_eV": 3.22, "gap_type": "indirect", "valence_top_at": "zone-boundary point k = (0.5, 0, 0.5)", "conduction_bottom_at": "Γ", "least_direct_gap_eV": 3.64, "least_direct_gap_at": "Γ", "band_gap_with_spin_orbit_eV": 3.15}, "ground_state": {"method": "r²SCAN", "program": "dft", "energy_above_hull_meV_per_atom": 37, "band_gap_eV": 1.68, "magnetic_order": "none"}, "notes_on_the_results": {"notes": ["The gap with spin–orbit coupling is HSE06's, less the 0.07 eV that the coupling takes from the gap in r²SCAN on this structure."]}, "run_times": {"this_property": ["HSE06 single point with band energies (12 atoms, 64 k-points, bands at 2 k-points): 15 s on 16 vCPUs (AMD EPYC).", "r²SCAN+SOC single point with band energies (12 atoms, 64 k-points, with a search for the band edges over many further k-points): 12 s on 16 vCPUs (AMD EPYC).", "Together these used 7.2 vCPU-minutes.", "Of these, the runs added for a study of the band edges with spin–orbit coupling (methods run: r²SCAN+SOC) used 3.2 vCPU-minutes.", "A calculation may also rest on runs that weren't added for it."]}}